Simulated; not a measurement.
{"formula": "RbSb2", "space_group": "C2/m", "property": "infrared spectrum", "method": {"name": "r²SCAN+rVV10, from the harmonic vibrations at Γ and the Born charges, with the response to a field in r²SCAN", "program": "dft", "known_error": "In our tests of r²SCAN on 200 measured infrared and Raman lines of 41 crystals, half of the frequencies were within 1.6% and nine in ten within 7%, soft ones worst, but no intensity was compared with a measurement."}, "notes": ["By symmetry, the optical modes are 6Ag + 3Bg, seen in Raman spectra alone; and 2Au + 4Bu, seen in infrared spectra alone.", "Only a few kinds of bond are examined in naming a mode's motion, so it may also stretch others.", "The lines are at their harmonic, transverse frequencies. Stability away from Γ wasn't calculated. Intensities are areas, averaged over directions and for a mole of the formula as it's written. A relative one has the largest as 100, and is null where symmetry forbids the line. Brackets give the direction of the field that is absorbed. Only the main shares of the kinetic energy are given.", "The values leave out spin–orbit coupling.", "The remaining notes are on the crystal's structure and ground state.", "Without spin–orbit coupling, a narrow gap in r²SCAN+rVV10 of a compound of Sb, Te, Hg or Tl can be too wide as well as too narrow."], "values": {"infrared_active_lines": 6, "strongest_line_cm-1": 91, "its_intensity_km_per_mol": 33.0, "total_intensity_km_per_mol": 108, "highest_polar_longitudinal_frequency_cm-1": 186, "lines": [{"frequency_cm-1": 35, "symmetry": "Ag", "relative_intensity": null, "raman_active": true, "kinetic_energy": "Sb 73%, Rb 27%"}, {"frequency_cm-1": 41, "symmetry": "Bg", "relative_intensity": null, "raman_active": true, "kinetic_energy": "Sb 58%, Rb 42%"}, {"frequency_cm-1": 48, "symmetry": "Ag", "relative_intensity": null, "raman_active": true, "kinetic_energy": "Rb 69%, Sb 31%"}, {"frequency_cm-1": 52, "symmetry": "Bu (⊥ b)", "relative_intensity": 33, "raman_active": false, "kinetic_energy": "Sb 89%"}, {"frequency_cm-1": 53, "symmetry": "Bg", "relative_intensity": null, "raman_active": true, "kinetic_energy": "Rb 58%, Sb 42%"}, {"frequency_cm-1": 56, "symmetry": "Au (∥ b)", "relative_intensity": 41, "raman_active": false, "kinetic_energy": "Rb 74%, Sb 26%"}, {"frequency_cm-1": 61, "symmetry": "Bu (⊥ b)", "relative_intensity": 80, "raman_active": false, "kinetic_energy": "Rb 73%, Sb 27%"}, {"frequency_cm-1": 79, "symmetry": "Ag", "relative_intensity": null, "raman_active": true, "kinetic_energy": "Sb 57%, Rb 43%"}, {"frequency_cm-1": 91, "symmetry": "Bu (⊥ b)", "relative_intensity": 100, "raman_active": false, "kinetic_energy": "Rb 64%, Sb 36%"}, {"frequency_cm-1": 92, "symmetry": "Ag", "relative_intensity": null, "raman_active": true, "kinetic_energy": "Rb 59%, Sb 41%"}, {"frequency_cm-1": 161, "symmetry": "Bg", "relative_intensity": null, "raman_active": true, "kinetic_energy": "Sb 100%", "motion": "stretches Sb–Sb"}, {"frequency_cm-1": 163, "symmetry": "Au (∥ b)", "relative_intensity": 53, "raman_active": false, "kinetic_energy": "Sb 100%", "motion": "stretches Sb–Sb"}, {"frequency_cm-1": 172, "symmetry": "Ag", "relative_intensity": null, "raman_active": true, "kinetic_energy": "Sb 99%", "motion": "stretches Sb–Sb"}, {"frequency_cm-1": 185, "symmetry": "Bu (⊥ b)", "relative_intensity": 21, "raman_active": false, "kinetic_energy": "Sb 100%", "motion": "stretches Sb–Sb"}, {"frequency_cm-1": 185, "symmetry": "Ag", "relative_intensity": null, "raman_active": true, "kinetic_energy": "Sb 99%", "motion": "stretches Sb–Sb"}]}, "structure": {"cell": {"a": 13.911, "b": 4.166, "c": 8.592, "beta": 105.25}, "sites": [["Rb", "4i", 0.1637, 0, 0.1993], ["Sb", "4i", 0.0968, 0, 0.6093], ["Sb", "4i", 0.4331, 0, 0.1847]], "relaxed_in": "r²SCAN+rVV10", "starting_structure": "a calculated one from the Materials Project"}, "ground_state": {"method": "r²SCAN+rVV10", "program": "dft", "energy_above_hull_meV_per_atom": 0, "magnetic_order": "none"}, "notes_on_the_results": {"notes": ["The Born charges, as means over directions and each element's atoms, are 1.29 for Rb and −0.64 for Sb. A line's dipole needn't follow from the mean Born charges, since their principal values run from −1.61 to 0.51 for Sb."]}, "run_times": {"this_property": ["r²SCAN+rVV10 finite-difference Γ-point phonons with their ground state (6 atoms, 120 k-points): 42 s on 16 vCPUs (AMD EPYC).", "r²SCAN DFPT permittivity and Born charges with their ground state (6 atoms, 120 k-points, 605-point k-mesh for the density and further k-points of its own for the field's response): 53 s on 16 vCPUs (AMD EPYC).", "Together these used 25 vCPU-minutes."]}}